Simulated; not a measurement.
{"formula": "TeO2", "space_group": "Fdd2", "property": "refractive index and optical absorption", "method": {"name": "r²SCAN by independent particles, moved to HSE06's gap, without excitons, local fields, phonons or spin–orbit coupling", "program": "dft", "known_error": "In our tests on 54 crystals with direct gaps over 1.2 eV, it missed the refractive index measured below the gap by 3% on average, while Abbe numbers were about a quarter too high, and absorption near the edge was often only half the measured."}, "notes": ["Coordinates of k are in the reciprocal axes of the conventional cell.", "The remaining notes are on the crystal's structure and ground state.", "The gap in r²SCAN is typically 20 to 30% too narrow, by our tests."], "caution": "Some of these results are doubtful; see the notes after them.", "structure": {"cell": {"a": 8.207, "b": 10.389, "c": 4.496}, "sites": [["Te", "8a", 0, 0, 0], ["O", "16b", 0.1015, 0.1879, 0.9641]], "relaxed_in": "r²SCAN", "starting_structure": "a calculated one from the Alexandria database"}, "values": {"refractive_index_at_long_wavelengths": 2.08, "electronic_permittivity": 4.33, "refractive_index_at_589_nm": 2.14, "refractive_index_at_589_nm_by_polarisation": {"along a": 2.18, "along b": 2.29, "along c": 1.94}, "birefringence_at_long_wavelengths": 0.314, "birefringence_at_589_nm": 0.348, "abbe_number": 25, "onset_of_direct_absorption_at_1_per_μm_eV": 5.18, "onset_above_band_gap_eV": 0.78, "onset_of_direct_absorption_at_10_per_μm_eV": 5.22, "direct_absorption_at_589_nm_per_μm": 0, "efficiency_of_an_ideal_solar_cell_0.5_μm_thick_by_direct_absorption_percent": 0.0}, "measured": ["Measured on TeO2 (alpha, tetragonal paratellurite, P41212): electronic permittivity 5.38 (single crystal, along c, 300 K, FT-IR reflectance).", "Measured on TeO2 (phase not stated): refractive index 2.26 (at 633 nm, circularly polarised light).", "Measured on TeO2 (P41212): refractive index 2.27 (at 633 nm, in the basal plane, 298 K).", "Measured on TeO2 (P41212): refractive index 2.41 (along c).", "Measured on TeO2 (phase not stated): refractive index 2.35 (visible).", "Measured on TeO2 (P41212): refractive index 2.26 (in the basal plane).", "Measured on TeO2 (P41212): refractive index 2.412 (single crystal, at 633 nm, along c).", "Measured on TeO2 (P41212): refractive index 2.27 (at 633 nm).", "Measured on TeO2 (uniaxial, P41212): refractive index 2.4305 (single crystal, along c).", "Measured on TeO2 (tellurite, Pbca): size of the birefringence 0.35 (single crystal, at 671 nm)."], "ground_state": {"method": "r²SCAN", "program": "dft", "energy_above_hull_meV_per_atom": 14, "magnetic_order": "none"}, "notes_on_the_results": {"notes": ["Every transition is moved up by 0.80 eV, which makes the least direct gap 5.18 eV, as in HSE06. The band gap in HSE06 is 4.40 eV, and without phonons nothing is absorbed between the two.", "The transition across r²SCAN's least direct gap, at a point near k = (0, 0.69, 0.46), is allowed: its Kane energy 2|p|²/m is 2.22 eV, as a mean over polarisations (0.00 along a, 4.8 along b and 1.9 along c).", "The polarisations' onsets lie close together: their spread, from where one reaches 1 per μm to where all do, is 0.01 eV.", "Up to 12 eV, the mean ε₂, smoothed, has peaks of 6.5 at 5.6 eV, 7.1 at 6.9 eV, 5.9 at 7.9 eV and 2.3 at 11.0 eV.", "Spin–orbit coupling, which is left out, narrows the least direct gap by 0.23 eV, and may move the onsets by as much.", "The onsets share the error of HSE06's gap. In our tests on crystals other than halides to which it gave 4 to 6 eV, HSE06 missed 14 measured band gaps by 0.4 eV on average, nearly always too narrow, and 28 edges of absorption by as much, either way.", "The remaining notes are on the crystal's structure and ground state.", "The crystal lies 14 meV per atom above another structure of this formula, a measured one (COD 1530871) in space group P4_32_12."]}, "run_times": {"this_property": ["HSE06 single point with band energies (6 atoms, 75 k-points, bands at 7 k-points): 14 s on 16 vCPUs (AMD EPYC).", "r²SCAN single point with independent-particle optics, 2 runs (6 atoms, 240 k-points): 8 s (1 k-point for the optics, 12 empty bands) and 2.0 min (21 empty bands) on 4 vCPUs (AMD EPYC).", "Together these used 12 vCPU-minutes."]}}